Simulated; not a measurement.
{"formula": "CaYMn2O6", "space_group": "Pmn2_1", "property": "magnetic moments under pressure", "method": {"name": "r²SCAN+U (U = 1.7 eV on Mn), from cells of slightly less and more volume with the shape and atoms relaxed, at 0 K", "program": "dft", "known_error": "In our tests of r²SCAN on three strongly magnetic metals, the net moment's fall with pressure was within 12% of the measured one in two of them, but three times too small in YFe₂, and in 29 crystals whose d ln m/d ln V was 1 or more, another meta-GGA found no magnetic order in half, and typically differed by a factor of two in the rest."}, "notes": ["The remaining notes are on the crystal's structure and ground state.", "r²SCAN+U can choose the wrong magnetic order, or give one to a crystal that really has none."], "caution": "The crystal's structure or ground state is in some doubt; see the notes after the results.", "values": {"log_moment_slope_with_log_volume": 0.45, "hydrostatic_bulk_modulus_GPa": 187}, "structure": {"cell": {"a": 7.469, "b": 5.467, "c": 5.291}, "sites": [["Ca", "2a", 0, 0.1993, 0], ["Y", "2a", 0, 0.6884, 0.4744], ["Mn", "4b", 0.2501, 0.2459, 0.4887], ["O", "2a", 0, 0.2776, 0.5707], ["O", "2a", 0, 0.7734, 0.8933], ["O", "4b", 0.2023, 0.9498, 0.2901], ["O", "4b", 0.2062, 0.4605, 0.1988]], "relaxed_in": "r²SCAN+U (U = 1.7 eV on Mn)", "starting_structure": "a calculated one from the Materials Project"}, "ground_state": {"method": "r²SCAN+U", "program": "dft", "energy_above_hull_meV_per_atom": 0, "magnetic_order": "ferromagnetic"}, "notes_on_the_results": {"notes": ["With 2% less and more volume (steps of 0.02 in ln V), and the shape and atoms relaxed, in the same magnetic order, the pressure changes by +3.92 and −3.56 GPa, which is a bulk modulus of 187 GPa. Each 1% of volume changes a by 0.30%, b by 0.38% and c by 0.32%.", "The integral of the spin density's size, which is 0.78 μB per atom, changes by −0.87% when squeezed and by +0.95% when stretched, so d ln m/d ln V is 0.45. The net moment doesn't change.", "The remaining notes are on the crystal's structure and ground state.", "The crystal comes out as a metal with its U, which suits insulators: a U favours moments, and an order of charges or orbitals that would open a gap can be missed."]}, "run_times": {"this_property": ["r²SCAN+U relaxation in a fixed cell, 8 runs (20 atoms, 420 k-points, spin-polarised): from 35 s (2 steps) to 2.1 min (4 steps) on 16 vCPUs, summing to 9.5 min."]}}